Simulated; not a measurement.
{"formula": "CoPt9Zn2", "space_group": "P4/mmm", "property": "relaxed structure and formation energy", "method": {"name": "r²SCAN", "program": "our DFT code", "known_error": "On magnetic metals in our tests, it missed measured formation enthalpies by 0.08 eV per atom and volumes by 2% on average. Its competing phases and elements may have used any of our builds. Put on one zero, their energies agreed within 0.13 meV per atom in nine of ten, but about one magnetic run in fifty ended in another state."}, "notes": ["A learned potential took the relaxation's first steps, and DFT finished it. No distortion of lower symmetry was looked for, except any that an order of spins or orbitals brings, so the crystal may be unstable against one.", "The values with spin–orbit coupling rest on a further run, with no atom moved and the spins started along c. All the others leave it out. In our tests on six compounds, our DFT code and VASP differed by 0.01 eV per atom on average in the coupling's effect on the formation energy.", "The hull is built from a list of measured and predicted phases of these elements, in the same method. Most of those were relaxed by a learned potential and then loosely by DFT, which in a few left the potential's cell as it was.", "In our tests the cohesive energies of 22 transition metals missed by 0.4 eV per atom on average, and a compound carries its elements' errors in proportion.", "The states at the Fermi level are averaged over about 0.1 eV.", "A label such as Pt1 counts that element's sites, in the structure's order.", "The formation energy is relative to ferromagnetic fcc Co (lower in r²SCAN than its usual form), fcc Pt and hcp Zn.", "Our list of phases has no other structure of this formula, so none was compared.", "r²SCAN puts the magnetic metals Cr, Fe and Co too low in energy beside many of their compounds, so one that has been made can seem unstable, most of all where that element is among its competing phases. In our tests, the formation energies of CoSb, Co₂P, Zr₂Co, HfCo₂, FeGe, FeSi and Cr₃Si lay about 0.1 to 0.2 eV per atom above measured ones, but those of Pt's alloys with Cr or Fe (CrPt₃, FePt, FePt₃ and Fe₃Pt) lay about as far below.", "r²SCAN can give a metal moments that are too large, or that the real one lacks, and can choose the wrong order."], "values": {"formation_energy_eV_per_atom": -0.294, "energy_above_hull_meV_per_atom": 0, "cohesive_energy_eV_per_atom": 5.19, "band_gap_eV": 0.0, "states_at_fermi_level_per_eV_per_atom": 0.72, "unenhanced_sommerfeld_coefficient_mJ_per_K2_per_mol_of_atoms": 1.7, "density_g_per_cm3": 18.38, "volume_Å3_per_atom": 14.65, "magnetic_order": "antiferromagnetic", "kind_of_order_is_decided_in_this_method": true, "net_moment_μB_per_formula_unit": 0.0, "formation_energy_with_spin_orbit_eV_per_atom": -0.271, "band_gap_with_spin_orbit_eV": 0.0, "states_at_fermi_level_with_spin_orbit_per_eV_per_atom": 0.76, "dimensions_of_bonding": 3, "is_polar": false, "nearest_neighbours_Å": {"Co–Pt": 2.73, "Pt–Pt": 2.73, "Pt–Zn": 2.74}, "neighbours": {"Co": "12 Pt (8 at 2.73 and 4 at 2.75 Å) [cuboctahedron]", "Pt1": "8 Pt at 2.73 Å and 4 Co at 2.75 Å [cuboctahedron]", "Pt2": "4 Zn at 2.74 Å and 8 Pt (4 at 2.75 and 4 at 2.76 Å) [cuboctahedron]", "Pt3": "4 Zn at 2.75 Å and 8 Pt at 2.76 Å [cuboctahedron]", "Pt4": "2 Co at 2.73 Å, 8 Pt (2 at 2.73, 4 at 2.75 and 2 at 2.76 Å) and 2 Zn at 2.77 Å [cuboctahedron]", "Zn": "12 Pt (4 at 2.74, 4 at 2.75 and 4 at 2.77 Å) [cuboctahedron]"}, "shortest_distances_of_other_pairs_Å": {"Zn–Zn": 3.87, "Co–Co": 3.88, "Co–Zn": 3.89}, "lowest_mixture_of_other_formulas": [{"formula": "CoPt15Zn4", "space_group": "P4/mmm", "share_of_atoms": 0.556, "formation_energy_eV_per_atom": -0.322, "structure_is_from": "Alexandria"}, {"formula": "CoPt6Zn", "space_group": "P4/mmm", "share_of_atoms": 0.444, "formation_energy_eV_per_atom": -0.255, "structure_is_from": "Alexandria"}], "energy_above_that_mixture_meV_per_atom": -2}, "structure": {"cell": {"a": 3.883, "c": 11.658}, "sites": [["Co", "1a", 0, 0, 0], ["Pt", "1c", 0.5, 0.5, 0], ["Pt", "2e", 0, 0.5, 0.5], ["Pt", "2h", 0.5, 0.5, 0.332], ["Pt", "4i", 0, 0.5, 0.1643], ["Zn", "2g", 0, 0, 0.3339]], "relaxed_in": "r²SCAN", "before_relaxation": {"source": "a calculated one from the Alexandria database", "space_group": "P4/mmm", "cell": {"a": 3.917, "c": 11.743}, "sites": [["Co", "1a", 0, 0, 0], ["Pt", "1c", 0.5, 0.5, 0], ["Pt", "2e", 0, 0.5, 0.5], ["Pt", "2h", 0.5, 0.5, 0.3318], ["Pt", "4i", 0, 0.5, 0.1631], ["Zn", "2g", 0, 0, 0.3332]]}}, "notes_on_the_results": {"notes": ["The relaxed crystal is itself among the listed phases, one from Alexandria."]}, "run_times": {"relaxation_and_ground_state": ["The learned potential PET-OMat, first guess at the structure, which DFT may not use (12 atoms): 10 s on 4 vCPUs (AMD EPYC).", "Our DFT code, r²SCAN single point, 3 runs (12 atoms): from 15 s (50 k-points, spin-polarised) to 27 s (256 k-points, spin-polarised, light settings) on 4 vCPUs (Intel Xeon), summing to 61 s.", "Our DFT code, r²SCAN single point, 7 runs (spin-polarised): from 16 s (12 atoms, 486 k-points) to 61 s (24 atoms, 243 k-points) on 16 vCPUs, summing to 3.0 min.", "Our DFT code, r²SCAN relaxation, 2 runs (spin-polarised, 4 steps): 13 s (12 atoms, 200 k-points) and 28 s (24 atoms, 100 k-points) on 16 vCPUs (AMD EPYC).", "Our DFT code, r²SCAN single point with band energies (24 atoms, 243 k-points, bands at 65 k-points, spin-polarised): 38 s on 16 vCPUs (AMD EPYC).", "Our DFT code, r²SCAN single point with density of states (24 atoms, 64 k-points, 512-point k-mesh for the density of states, spin-polarised): 22 s on 16 vCPUs (AMD EPYC).", "Our DFT code, r²SCAN+SOC single point with density of states (24 atoms, 64 k-points, 512-point k-mesh for the density of states): 2.3 min on 16 vCPUs (Intel Xeon).", "Together these used 1.9 vCPU-hours."]}}